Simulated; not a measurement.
{"material": "Tl(0001) on NaCl(110) (rock salt structure)", "family": "metal films on oxides and halides", "design": {"metal": "Tl(0001)", "substrate": "NaCl(110)"}, "interface": "Tl(0001) on NaCl(110) (rock salt structure)", "metal_structure": "hcp", "model": "A clean film on a clean face, at 0 K. It is strained to a common cell with at least six of its atoms to a layer, and never to a smaller one or a multiple of that, even where the two lattices match, so it usually meets the face at many different sites. The work of adhesion is the work to part them, or twice the metal's surface energy if that is less. The contact angle follows from it by the Young–Dupré equation.", "method": "r²SCAN+rVV10 with PAW, in the DFT code. The learned potential PET-MAD searched for the face's reconstruction and the film's placing, and DFT relaxed the lowest that it found, with the ceramic's lower half held and the film's outer layers rigid. There is no dipole correction. Each material's crystal, the ceramic's surface energy and the metal's were calculated once beforehand, and aren't among this design's timed runs. The crystals are from the DFT code, and a surface energy whose method isn't given above is from the DFT code.", "check_against_measurements": {"summary": "The work of adhesion was compared with published wetting, mostly read at second hand (Harding 1970, Ogino 1973, Li 1992, Gladkikh 2015, and others). Nearly all is of liquid drops, whose works were divided by 0.78, the median ratio of the liquids' measured tensions to the calculated surface energies. On 46 pairs, changes were 0.73 J/m² off, against 0.84 for predicting none, but changes of substrate alone were no better than predicting none, and Fe, Co and Ni on silica came out about 1 J/m² too low. So the least change is supported only for a change of metal. A single contact angle, fitted to all pairs, does better, at 0.60. Pairs that reacted in the laboratory were left out, though some are allowed here, such as Ti on MgO. The angle was not scored, and the height and the barrier are unchecked. Three pairs that were found later, on Y₂O₃ and BaTiO₃, were missed by 0.4 to 0.6 J/m², and leave those figures nearly as they are. Only 16 of the listed crystals were compared, so the rest are unchecked, as are films of Sb, Bi and compounds.", "properties": {"work of adhesion": {"bar": "missed, with an error in a change of 0.73 J/m² where at most 0.45 was allowed, and 73% of signs right where 80% were needed", "least_change_taken_as_resolved": "0.8 J/m²"}}, "failed": {"a work of adhesion's change between two substrates": "an error in a change of 0.68 J/m², against a bar of 0.45 and 0.60 for predicting no change"}}, "work_of_adhesion_J_per_m2": 0.31, "work_to_part_J_per_m2": 0.31, "work_to_part_before_sides_relax_J_per_m2": 0.32, "work_to_part_by_PET_MAD_J_per_m2": 0.2, "given_back_as_sides_relax_J_per_m2": {"film": 0.01, "ceramic": 0.0}, "contact_angle_degrees": 110, "metal_surface_energy_J_per_m2": 0.47, "ceramic_surface_energy_mean_of_both_faces_J_per_m2": 0.47, "first_layer_above_highest_ceramic_atom_angstrom": 3.03, "first_layer_to_nearest_ceramic_atom": {"Tl–Na": {"least_angstrom": 3.3, "mean_angstrom": 3.68, "film_atoms": 10, "film_atoms_near_the_least": 6, "near_means_within_angstrom": 0.35}, "Tl–Cl": {"least_angstrom": 3.39, "mean_angstrom": 3.63, "film_atoms": 10, "film_atoms_near_the_least": 7, "near_means_within_angstrom": 0.35}}, "in_the_top_angstrom_of_a_cell_of_the_bare_face": "1 Cl and 1 Na", "area_angstrom2": 109.6, "film_principal_strains": [0.0678, -0.0266], "angle_as_laid_between_film_shortest_in_plane_bond_and_face_shortest_repeat_degrees": 8.9, "k_mesh": [4, 2, 1], "electron_barrier_with_HSE06_edges_eV": 2.33, "ceramic_HSE06_gap_on_its_mesh_eV": 6.65, "barrier_range_over_the_middle_atoms_eV": 0.25, "barrier_definition": "The bulk's HSE06 conduction edge, lined up on the electrostatic potential at the slab's middle atoms, less the slab's r²SCAN+rVV10 Fermi level. The range is the span of those atoms' line-ups. That span is between single sites of a thin, relaxed slab, and isn't the mean's error. In 173 test designs the innermost atoms alone moved the mean by at most about 0.25 eV.", "structure_relaxed_by_PET_MAD": {"cell_angstrom": [[3.937, 5.567, 0.0], [-11.81, 11.134, 0.0], [0.0, 0.0, 30.291]], "elements": ["Na", "Na", "Na", "Na", "Na", "Cl", "Cl", "Cl", "Cl", "Cl", "Na", "Na", "Na", "Na", "Na", "Cl", "Cl", "Cl", "Cl", "Cl", "Na", "Na", "Na", "Na", "Na", "Cl", "Cl", "Cl", "Cl", "Cl", "Na", "Na", "Na", "Na", "Na", "Cl", "Cl", "Cl", "Cl", "Cl", "Na", "Na", "Na", "Na", "Na", "Cl", "Cl", "Cl", "Cl", "Cl", "Tl", "Tl", "Tl", "Tl", "Tl", "Tl", "Tl", "Tl", "Tl", "Tl", "Tl", "Tl", "Tl", "Tl", "Tl", "Tl", "Tl", "Tl", "Tl", "Tl", "Tl", "Tl", "Tl", "Tl", "Tl", "Tl", "Tl", "Tl", "Tl", "Tl", "Tl", "Tl", "Tl", "Tl", "Tl", "Tl", "Tl", "Tl", "Tl", "Tl"], "positions_angstrom": [[-5.91, 13.923, 5.679], [-1.974, 8.356, 5.679], [-5.91, 8.356, 5.679], [1.963, 2.788, 5.679], [-1.974, 2.788, 5.679], [-5.898, 11.134, 5.5], [-1.961, 5.567, 5.5], [-5.898, 5.567, 5.5], [-9.835, 11.134, 5.5], [1.975, 5.567, 5.5], [-7.864, 11.137, 7.423], [-3.927, 5.57, 7.423], [-3.927, 11.137, 7.423], [-11.8, 11.137, 7.423], [0.01, 5.57, 7.423], [-7.873, 13.918, 7.505], [-3.937, 8.351, 7.505], [-7.873, 8.351, 7.505], [-0.0, 2.784, 7.505], [-0.0, 8.351, 7.505], [-5.905, 13.918, 9.481], [-1.968, 8.351, 9.481], [-5.905, 8.351, 9.481], [1.968, 2.784, 9.481], [-1.968, 2.784, 9.481], [-5.905, 11.134, 9.481], [-1.968, 5.567, 9.481], [-5.905, 5.567, 9.481], [-9.842, 11.134, 9.481], [1.968, 5.567, 9.481], [-7.869, 11.136, 11.467], [-3.936, 5.569, 11.483], [-3.935, 11.136, 11.481], [3.94, 5.57, 11.465], [0.002, 5.57, 11.476], [-7.872, 13.919, 11.493], [-3.935, 8.352, 11.475], [-7.877, 8.35, 11.484], [0.008, 2.788, 11.49], [0.002, 8.353, 11.478], [-5.899, 13.91, 13.321], [-1.968, 8.356, 13.298], [-5.897, 8.345, 13.295], [1.97, 2.793, 13.33], [-1.972, 2.8, 13.306], [-5.911, 11.127, 13.475], [-1.96, 5.574, 13.472], [-1.97, 11.135, 13.48], [-9.832, 11.134, 13.456], [1.989, 5.581, 13.463], [-5.606, 19.728, 16.727], [-7.602, 16.959, 16.372], [-11.17, 17.49, 16.424], [-9.122, 20.268, 16.658], [-12.699, 20.776, 16.565], [-16.254, 21.284, 16.471], [-10.812, 23.534, 16.511], [-14.4, 24.076, 16.603], [-6.086, 13.566, 16.714], [-4.042, 16.338, 16.387], [-4.251, 18.336, 19.364], [-6.269, 15.635, 19.304], [-9.785, 16.233, 19.304], [-7.763, 18.947, 19.371], [-11.295, 19.544, 19.359], [-14.862, 20.086, 19.346], [-9.36, 22.356, 19.313], [-12.907, 22.868, 19.318], [-16.462, 23.354, 19.341], [-14.516, 26.185, 19.316], [-5.688, 19.648, 22.033], [-7.657, 16.865, 22.033], [-11.2, 17.422, 22.033], [-9.231, 20.205, 22.033], [-12.774, 20.762, 22.033], [-16.317, 21.319, 22.033], [-10.806, 23.546, 22.033], [-14.349, 24.102, 22.033], [-6.082, 13.525, 22.033], [-4.114, 16.308, 22.033], [-3.982, 18.35, 24.791], [-5.951, 15.566, 24.791], [-9.494, 16.123, 24.791], [-7.526, 18.906, 24.791], [-11.068, 19.463, 24.791], [-14.611, 20.02, 24.791], [-9.1, 22.246, 24.791], [-12.643, 22.803, 24.791], [-16.186, 23.36, 24.791], [-14.218, 26.144, 24.791]]}, "structure_relaxed_by_DFT": {"cell_angstrom": [[3.937, 5.567, 0.0], [-11.81, 11.134, 0.0], [0.0, 0.0, 30.291]], "elements": ["Na", "Na", "Na", "Na", "Na", "Cl", "Cl", "Cl", "Cl", "Cl", "Na", "Na", "Na", "Na", "Na", "Cl", "Cl", "Cl", "Cl", "Cl", "Na", "Na", "Na", "Na", "Na", "Cl", "Cl", "Cl", "Cl", "Cl", "Na", "Na", "Na", "Na", "Na", "Cl", "Cl", "Cl", "Cl", "Cl", "Na", "Na", "Na", "Na", "Na", "Cl", "Cl", "Cl", "Cl", "Cl", "Tl", "Tl", "Tl", "Tl", "Tl", "Tl", "Tl", "Tl", "Tl", "Tl", "Tl", "Tl", "Tl", "Tl", "Tl", "Tl", "Tl", "Tl", "Tl", "Tl", "Tl", "Tl", "Tl", "Tl", "Tl", "Tl", "Tl", "Tl", "Tl", "Tl", "Tl", "Tl", "Tl", "Tl", "Tl", "Tl", "Tl", "Tl", "Tl", "Tl"], "positions_angstrom": [[-5.91, 13.923, 5.679], [-1.974, 8.356, 5.679], [-5.91, 8.356, 5.679], [1.963, 2.788, 5.679], [-1.974, 2.788, 5.679], [-5.898, 11.134, 5.5], [-1.961, 5.567, 5.5], [-5.898, 5.567, 5.5], [-9.835, 11.134, 5.5], [1.975, 5.567, 5.5], [-7.864, 11.137, 7.423], [-3.927, 5.57, 7.423], [-3.927, 11.137, 7.423], [-11.8, 11.137, 7.423], [0.01, 5.57, 7.423], [-7.873, 13.918, 7.505], [-3.937, 8.351, 7.505], [-7.873, 8.351, 7.505], [-0.0, 2.784, 7.505], [-0.0, 8.351, 7.505], [-5.905, 13.918, 9.481], [-1.968, 8.351, 9.481], [-5.905, 8.351, 9.481], [1.968, 2.784, 9.481], [-1.968, 2.784, 9.481], [-5.905, 11.134, 9.481], [-1.968, 5.567, 9.481], [-5.905, 5.567, 9.481], [-9.842, 11.134, 9.481], [1.968, 5.567, 9.481], [-7.869, 11.131, 11.471], [-3.937, 5.564, 11.495], [-3.933, 11.13, 11.489], [3.939, 5.566, 11.467], [-0.0, 5.566, 11.481], [-7.87, 13.916, 11.448], [-3.934, 8.347, 11.455], [-7.868, 8.347, 11.451], [0.0, 2.782, 11.451], [-0.001, 8.348, 11.455], [-5.894, 13.911, 13.308], [-1.967, 8.346, 13.327], [-5.894, 8.344, 13.319], [1.97, 2.782, 13.307], [-1.973, 2.782, 13.317], [-5.919, 11.128, 13.393], [-1.954, 5.562, 13.395], [-1.975, 11.126, 13.403], [-9.839, 11.132, 13.38], [1.987, 5.566, 13.382], [-5.762, 19.694, 16.601], [-7.732, 16.886, 16.288], [-11.322, 17.444, 16.327], [-9.25, 20.236, 16.549], [-12.76, 20.791, 16.447], [-16.3, 21.347, 16.355], [-10.947, 23.574, 16.396], [-14.494, 24.148, 16.496], [-6.201, 13.589, 16.58], [-4.127, 16.34, 16.299], [-4.155, 18.366, 19.121], [-6.097, 15.643, 19.078], [-9.667, 16.198, 19.074], [-7.697, 18.907, 19.126], [-11.238, 19.461, 19.11], [-14.764, 20.033, 19.091], [-9.296, 22.302, 19.072], [-12.84, 22.842, 19.078], [-16.371, 23.388, 19.099], [-14.357, 26.19, 19.08], [-5.695, 19.663, 21.654], [-7.664, 16.88, 21.654], [-11.206, 17.436, 21.654], [-9.238, 20.22, 21.654], [-12.781, 20.776, 21.654], [-16.324, 21.333, 21.654], [-10.813, 23.56, 21.654], [-14.356, 24.117, 21.654], [-6.089, 13.539, 21.654], [-4.121, 16.323, 21.654], [-3.989, 18.364, 24.412], [-5.958, 15.58, 24.412], [-9.501, 16.137, 24.412], [-7.532, 18.921, 24.412], [-11.075, 19.478, 24.412], [-14.618, 20.034, 24.412], [-9.107, 22.261, 24.412], [-12.65, 22.818, 24.412], [-16.193, 23.374, 24.412], [-14.225, 26.158, 24.412]]}, "run_times": ["search of a film's placings with PET-MAD (90 atoms): 32 s on 16 vCPUs (AMD EPYC).", "r²SCAN+rVV10 relaxation of a slab, 5 runs (40 to 90 atoms): 26 to 116 s each on 16 vCPUs (AMD EPYC).", "r²SCAN+rVV10 relaxation of a joined cell (90 atoms): 103 s on 16 vCPUs (AMD EPYC).", "r²SCAN+rVV10 relaxation of a bare slab, 2 runs (50 atoms): 22 to 56 s each on 16 vCPUs (AMD EPYC).", "r²SCAN+rVV10 relaxation of a bare film in the DFT code, 2 runs (40 atoms): 50 to 67 s each on 16 vCPUs (AMD EPYC).", "r²SCAN+rVV10 single point of a crystal (2 atoms): 5 s on 16 vCPUs (Intel Xeon).", "HSE06 single point of a crystal (2 atoms): 12 s on 16 vCPUs (Intel Xeon).", "r²SCAN+rVV10 single point of a joined cell (90 atoms): 23 s on 16 vCPUs (AMD EPYC)."]}